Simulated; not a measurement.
{"formula": "NaLuS2", "space_group": "R-3m", "property": "point defect", "of": {"defect": "N on S's site"}, "method": {"name": "HSE06 supercell at one k-point, with the atoms held where r²SCAN left them after a search in PBEsol, and corrected for its size", "program": "VASP 6.6.1, with our DFT code for the band gap and the permittivities, and pydefect 0.10.1 for the correction", "known_error": "Only two deep acceptors' levels were checked, which were 0.06 and 0.13 eV deeper than measured; it binds localised holes less deeply than our study in r²SCAN, by up to 2 eV in the widest gaps."}, "notes": ["Charges from +3 to −1 were calculated, in a supercell of 48 atoms whose images lie 10.4 Å apart. There, at one mean-value k-point, away from Γ, VASP relaxed 18 defect structures with PBEsol, and then, with r²SCAN, the best at each charge that the defect held. A relaxation stops, often at its first step in the second functional, once it is predicted to gain under 4 meV more in the first or 8 meV in the second, and that gain is counted. One that runs out of steps may have up to 50 meV left. The size correction (after Kumagai and Oba) uses a static permittivity of 8.2 to 14.1 by axis.", "Only the nearest neighbours are listed, so longer bonds may be left out.", "The remaining notes are on the crystal's structure and ground state.", "The gap in r²SCAN is typically 20 to 30% too narrow, by our tests."], "caution": "Some of these results are doubtful; see the notes after them.", "structure": {"cell": {"a": 3.886, "c": 19.825}, "sites": [["Na", "3a", 0, 0, 0], ["Lu", "3b", 0, 0, 0.5], ["S", "6c", 0, 0, 0.2414]], "relaxed_in": "r²SCAN", "starting_structure": "a measured one from the Crystallography Open Database"}, "values": {"host_band_gap_eV": 3.28, "stable_charges": null, "transition_levels": [{"charges": "+2/+1", "above_valence_band_eV": null, "below_conduction_band_eV": null}, {"charges": "+1/0", "above_valence_band_eV": null, "below_conduction_band_eV": null}, {"charges": "0/-1", "above_valence_band_eV": 0.75, "below_conduction_band_eV": 2.53}]}, "ground_state": {"method": "r²SCAN", "program": "our DFT code", "energy_above_hull_meV_per_atom": 0, "magnetic_order": "none"}, "notes_on_the_results": {"notes": ["VASP then ran HSE06 on four of the defect's structures and on the perfect cell, with the atoms held. Those are the states that were stable in r²SCAN or might become so, and the hybrid hasn't tested any other charge. The valence-band top is the perfect cell's highest level, moved by r²SCAN's step from its k-point to the true top, and the gap of 3.3 eV is HSE06's by our DFT code.", "The study in r²SCAN has these doubts. The closed shell at a charge of +1 came out unstable beside a stable open one, from whose structure it wasn't started. So a lower form or spin of it may have been missed, and its energy and levels aren't settled. The hybrid ran only on its structures, so a level beside a charge of +1 isn't settled here either.", "As the Fermi level rises through the gap, the defect's charge seems to go from +2 to +1, then 0, then −1. (+2/+1) isn't settled, and came out 0.68 eV above the valence-band top and 2.60 eV below the conduction-band bottom. (+1/0) isn't settled, and came out 0.69 eV above the valence-band top and 2.59 eV below the conduction-band bottom. (0/−1) lies 0.75 eV above the valence-band top and 2.53 eV below the conduction-band bottom.", "Counting from the valence-band top, the study from r²SCAN's energies, in the same gap, has (+2/0) at 0.56 eV; (0/−1) at 0.77 eV. That study's energy at a charge of 0 isn't plain r²SCAN's, whose self-interaction tends to spread a carrier. The trapped hole's energy is taken from its orbital, as calculated in the same structure without that carrier. Not all of that study's levels are settled.", "At a charge of −1, it has 3 Lu at 2.17 Å, where S had 3 Lu at 2.69 Å and 3 Na at 2.89 Å (of which 3 Na are now 3.20 to 3.25 Å away), and lies 0.5 Å off the site. At a charge of 0, with one unpaired electron and 80% of the atoms' spin on one N, it has 3 Lu at 2.27 Å, where S had 3 Lu at 2.69 Å and 3 Na at 2.89 Å (of which 3 Na are now 3.35 to 3.41 Å away), and lies 0.6 Å off the site. At a charge of +1, it has 1 S at 1.86 Å and 3 Lu at 2.22 to 2.56 Å, where S had 3 Lu at 2.69 Å and 3 Na at 2.89 Å (of which 3 Na are now 3.63 to 4.28 Å away), and lies 1.4 Å off the site. At a charge of +2, with one unpaired electron and 71% of the atoms' spin on one N, it has 1 S at 1.73 Å and 2 Lu at 2.22 Å, where S had 3 Lu at 2.69 Å and 3 Na at 2.89 Å (of which 3 Na are now 3.60 to 4.62 Å away and 1 Lu is now 3.48 Å away), and lies 1.8 Å off the site.", "At a charge of +2, HSE06 leaves a force of 0.7 eV/Å, net of any in the perfect cell, on an atom, so that state might gain up to some tenths of an eV by relaxing. With self-interaction taken out, the study in r²SCAN traps a hole 0.77 eV from the valence-band top, at a charge of 0. Methods can differ by half an eV or more on such a carrier, even on one structure.", "HSE06 often makes so wide a gap too narrow, by a few tenths of an eV or, in the widest, by over 2 eV, so levels may lie further from one edge or both than is given, and one just inside the true gap may be missed."]}, "run_times": {"this_property": ["Our DFT code, r²SCAN single point (4 atoms, 108 k-points): 4 s on 4 vCPUs (Intel Xeon).", "Our DFT code, HSE06 single point (4 atoms, 108 k-points): 8 s on 16 vCPUs (AMD EPYC).", "Our DFT code, r²SCAN single point with band energies (4 atoms, 256 k-points, bands at 4 k-points): 8 s on 4 vCPUs (Intel Xeon).", "Our DFT code, r²SCAN DFPT Γ-point phonons, permittivity and Born charges with their ground state (4 atoms, 108 k-points, further k-points of its own for the field's response): 42 s on 4 vCPUs (Intel Xeon).", "pydefect, finite-size charge corrections, 28 runs: 2 to 4 s each on 4 vCPUs, summing to 80 s.", "Its runs, timed or not, include those on the perfect crystal, and the semilocal search for the defect's structures."]}}